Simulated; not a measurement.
{"formula": "TiMo2Ga2", "space_group": "P4/mbm", "property": "electric field gradients and quadrupole couplings", "method": {"name": "r²SCAN", "program": "dft", "known_error": "In our tests on 74 crystals, 83 quadrupole couplings of various elements lay typically 10% from the measured ones, and within 25% four times in five, though small ones can be far off."}, "notes": ["The gradients are for atoms at rest. Vzz is the tensor's principal value of largest size. A coupling is the size of eQVzz/h, for the isotope's tabulated quadrupole moment Q (Stone, IAEA, INDC(NDS)-0833, 2021)."], "caution": "Some of these results are doubtful; see the notes after them.", "values": {"sites": {"Ti": {"Vzz_1e21_V_per_m2": -0.31, "asymmetry": 0.0, "isotope": "49Ti", "quadrupole_coupling_size_MHz": 1.87, "highest_NQR_line_MHz": 0.4}, "Mo": {"Vzz_1e21_V_per_m2": -3.97, "asymmetry": 0.05, "isotope": "95Mo", "quadrupole_coupling_size_MHz": 2.11, "highest_NQR_line_MHz": 0.633}, "Ga": {"Vzz_1e21_V_per_m2": -0.86, "asymmetry": 0.77, "Vzz_axis": "at right angles to c", "isotope": "69Ga", "quadrupole_coupling_size_MHz": 3.56, "highest_NQR_line_MHz": 1.95}}}, "structure": {"cell": {"a": 6.69, "c": 3.422}, "sites": [["Ti", "2a", 0, 0, 0], ["Mo", "4h", 0.1736, 0.6736, 0.5], ["Ga", "4g", 0.3718, 0.8718, 0]], "relaxed_in": "r²SCAN", "starting_structure": "a calculated one from the Alexandria database"}, "ground_state": {"method": "r²SCAN", "program": "dft", "energy_above_hull_meV_per_atom": 75, "magnetic_order": "none"}, "notes_on_the_results": {"notes": ["By Löwdin's projections, Ga's p orbital along the axis of Vzz holds 0.86 electrons, and the two across it 0.80 each on average. These counts move charge from anions to cations, so they compare only between sites with like neighbours, and to about 0.03 electron. In our tests an imbalance of under 0.2 electron followed the gradient poorly.", "At Ti and Mo, a coarser mesh of k-points may change the gradient by up to a quarter, or by 0.04 × 10²¹ V/m² where it is small."]}, "run_times": {"this_property": ["r²SCAN single point with electric field gradients (10 atoms, 2,448 k-points): 11 s on 16 vCPUs (AMD EPYC).", "r²SCAN single point with electric field gradients (10 atoms, 1,176 k-points): 37 s on 4 vCPUs (Intel Xeon).", "r²SCAN single point (10 atoms, 576 k-points): 34 s on 4 vCPUs (Intel Xeon).", "Together these used 7.7 vCPU-minutes."]}}